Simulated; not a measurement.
{"material": "amorphous SiO₂/largely crystalline HfO₂ with an oxide layer of 75% Zr and 25% Gd", "family": "dipole layers between amorphous silica and largely crystalline hafnia", "design": {"dopant": "Gd", "codopant": "Zr", "share": 75}, "added_cations_1e14_per_cm2": {"Gd": 1.81, "Zr": 5.44}, "method": "Learned potentials made this structure. NEP89 quenched the two films, and PET-MAD relaxed them, and then, with every mass set to 25 u, melted the middle of the stack at 5000 K, held it at 3200 K for 4.5 ps, cooled it to 1400 K in 9 ps and then to 100 K, and relaxed it. r²SCAN in VASP at 420 eV (PAW, Γ point, dipole correction) then relaxed it for up to 12 steps, towards 0.12 eV/Å. Atoms tagged 0 stayed where the potentials put them, and those tagged 2 moved as one body. A threshold shift is the vacuum step of a blank, which is the same stack with a layer of HfO₂, less this stack's. The learned potential is poor for open 4f shells, so it melted Y in place of Gd, and only the DFT relaxation tells the two apart. There Gd is trivalent, with its 4f electrons held in the core, so their levels are left out of the gap. Our DFT code has no PAW file of Eu, Gd or Yb with 4f in the core, so VASP calculated these cells. The undoped ones are our DFT code's.", "check_against_measurements": "This method missed its check: for six elements, differences between mean shifts were 0.32 V off, where 0.25 was allowed and predicting no change gives 0.44. That supports a large change's direction, and not its size. The other quantities are unchecked. Measured with Gd alone, in other stacks: about −0.35 V from a cap of unknown dose, though +0.11 V without the gate's silicon overlayer (Caraveo-Frescas et al., Applied Physics Letters, 2012). No measured shift was compared for Zr.", "limits": "There is no silicon channel, gate metal or fixed charge, and the layer was put at the interface by hand. The potentials have no explicit long-range electrostatics. PET-MAD's energies favour large dipoles more than r²SCAN's do, so it probably exaggerates differences between layers. The slab's free faces can set its gap. The melt's height is fixed by an assumed volume for each oxide, which the added thickness mostly repeats.", "note": "This is one small glass. Its step scatters from glass to glass by 0.6 to 1.2 V, depending on the layer, so only the mean of many is a prediction. A state's shares are of its weight inside VASP's PAW spheres, and another division would give other shares.", "zero_of_the_shifts": "The blank only adds HfO₂ to HfO₂, which should shift nothing, yet its vacuum step lies 0.26 ± 0.05 V from that of the stack with no layer, for an unknown cause. So the zero of these shifts is unsure by about that much, and those from the blank were mostly more negative than the measured ones. This layer's mean shift is negative from the blank and positive from the stack with no layer, so the calculation doesn't show which way it moves a threshold.", "threshold_shift_of_all_cells_V": {"mean": -0.094, "standard_error": 0.072, "cells": 128, "mean_from_the_stack_with_no_layer": 0.171}, "r2SCAN": {"vacuum_step_hafnia_less_silica_eV": -2.219, "slab_gap_eV": 4.192, "highest_filled_state_shares": {"O": 0.96, "Si": 0.0, "Hf": 0.0, "Zr": 0.01, "Gd": 0.02}, "lowest_empty_state_shares": {"O": 0.15, "Si": 0.0, "Hf": 0.85, "Zr": 0.0, "Gd": 0.0}, "threshold_shift_V": 0.791, "largest_force_left_eV_per_angstrom": 0.069, "dopants": {"Gd": {"effective_coordination_number": 5.42, "oxygen_bond_angstrom": 2.287, "share_of_its_oxygens_on_Si": 0.25, "share_of_its_oxygens_on_Hf": 0.75}, "Zr": {"effective_coordination_number": 5.09, "oxygen_bond_angstrom": 2.072, "share_of_its_oxygens_on_Si": 0.52, "share_of_its_oxygens_on_Hf": 0.52}}, "Si_O_Si_bridges": 40, "oxygens_on_one_Si": 17, "O_O_bonds": 0}, "structure_from_the_learned_potentials": {"cell_angstrom": [10.5, 10.5, 29.0], "elements": "O Si Si Si O O O Si O O O Si Si O Si O Si Si Si O Si O O Si O O O Si Si O O O O O Si O O Si O O Si O O O O Si O O Si O O O O Si O Si O O O Si Si O O Si O O O O O O O O O O O O O O O Hf O O O Hf O O O Hf O O Hf O Hf O O O O Hf O O O Hf O O Hf O O Hf Hf Hf O O O Hf O Hf O O O O O Hf Hf Hf Hf O O O Hf Hf O O Hf O O O Hf Hf Hf O Hf O O O Zr O O Zr O O Zr Zr O O Zr O Gd Zr O O O O O O O O Gd", "tags": "00111100000110111001000110100110001110100111110011010100111110001101111012212111111212121221211121122221122121122121221212122111122212221121222111111111111111111111111", "positions_angstrom": [[3.377, 3.662, 5.806], [4.443, 4.417, 6.79], [7.224, 6.649, 8.929], [4.7, 7.991, 11.697], [5.304, 6.51, 12.074], [9.748, 8.683, 11.606], [4.053, 10.207, 8.255], [3.452, 9.07, 7.252], [10.32, 10.194, 5.62], [0.429, 7.787, 6.903], [9.6, 4.135, 7.117], [5.241, 8.093, 15.868], [4.385, 10.182, 9.841], [0.727, 4.237, 5.162], [3.914, 2.158, 15.018], [6.948, 4.26, 17.965], [8.698, 8.44, 12.82], [1.226, 7.245, 8.251], [0.24, 4.218, 8.236], [5.032, 1.964, 16.227], [5.361, 7.169, 6.734], [0.87, 9.965, 8.074], [9.397, 2.346, 5.129], [9.592, 8.576, 9.985], [0.69, 1.2, 10.016], [4.699, 8.564, 6.348], [7.659, 2.656, 10.192], [9.644, 3.925, 5.531], [10.428, 0.563, 8.75], [1.902, 8.629, 14.321], [9.283, 10.087, 9.401], [4.219, 6.012, 6.667], [7.773, 5.666, 7.762], [6.551, 6.678, 5.742], [2.15, 1.394, 10.708], [8.475, 4.9, 11.624], [10.042, 3.803, 9.671], [0.819, 9.331, 6.574], [5.201, 3.242, 10.696], [2.749, 7.837, 8.089], [1.814, 3.294, 6.009], [8.37, 7.674, 9.418], [2.974, 2.288, 9.662], [4.387, 7.791, 14.5], [6.831, 5.219, 13.326], [2.917, 7.563, 13.741], [6.019, 4.172, 6.397], [0.948, 5.666, 8.347], [6.276, 2.031, 10.801], [5.632, 0.716, 10.081], [9.992, 1.498, 7.496], [2.032, 2.113, 12.15], [1.41, 1.772, 5.598], [3.837, 3.627, 9.875], [2.364, 9.515, 6.124], [7.235, 5.285, 6.252], [3.154, 7.879, 12.174], [3.07, 0.043, 10.757], [0.49, 7.879, 9.552], [8.914, 3.503, 10.853], [6.981, 5.951, 11.805], [4.112, 3.984, 8.315], [5.928, 7.349, 8.262], [10.37, 1.303, 5.915], [6.699, 5.808, 10.19], [9.39, 2.535, 12.082], [1.483, 3.366, 7.607], [6.556, 1.592, 12.369], [4.75, 8.637, 10.219], [7.679, 7.384, 12.159], [2.996, 4.57, 10.911], [8.346, 4.826, 5.136], [6.617, 9.756, 18.831], [3.426, 5.342, 22.054], [10.425, 0.091, 22.051], [1.695, 3.923, 19.828], [6.925, 7.869, 21.863], [8.676, 3.983, 19.887], [1.634, 6.67, 20.225], [3.249, 8.012, 19.752], [5.25, 7.006, 19.986], [1.681, 1.475, 20.247], [10.331, 4.075, 18.008], [10.426, 3.868, 23.439], [1.414, 9.112, 19.543], [8.674, 2.574, 23.811], [4.802, 9.413, 16.649], [1.675, 1.204, 22.333], [3.778, 9.781, 19.076], [5.174, 7.826, 23.819], [3.426, 3.866, 23.436], [8.564, 1.469, 20.203], [5.177, 1.203, 22.333], [8.884, 9.193, 19.845], [10.339, 6.784, 18.107], [5.25, 1.561, 20.028], [3.424, 2.615, 21.85], [7.016, 2.783, 16.154], [5.252, 4.175, 19.922], [1.679, 5.014, 23.87], [3.425, 0.088, 22.048], [8.675, 6.46, 22.351], [1.675, 2.574, 23.804], [5.478, 9.134, 12.542], [10.398, 7.84, 19.783], [8.676, 10.271, 23.867], [10.426, 5.344, 22.058], [7.103, 8.033, 19.723], [10.424, 9.123, 23.446], [8.469, 7.793, 16.113], [3.39, 6.836, 18.208], [5.175, 2.573, 23.805], [10.418, 2.619, 21.852], [8.762, 5.357, 18.263], [5.176, 5.013, 23.869], [8.564, 0.18, 18.507], [10.416, 7.87, 21.864], [8.673, 7.828, 23.825], [6.748, 8.378, 15.322], [6.924, 2.617, 21.851], [1.682, 10.128, 16.664], [8.675, 1.207, 22.336], [6.926, 2.933, 19.73], [5.178, 6.455, 22.347], [6.927, 3.866, 23.439], [8.652, 6.621, 20.185], [3.626, 4.285, 18.004], [8.792, 5.784, 16.156], [1.827, 0.115, 14.829], [3.426, 9.122, 23.442], [6.927, 5.342, 22.055], [1.677, 10.269, 23.864], [10.424, 2.806, 19.687], [5.174, 10.269, 23.865], [1.673, 7.827, 23.817], [8.677, 5.015, 23.871], [5.102, 5.559, 18.272], [3.507, 2.962, 19.71], [6.926, 9.121, 23.445], [10.376, 1.201, 18.361], [1.676, 6.456, 22.347], [6.926, 0.089, 22.051], [3.423, 7.867, 21.862], [7.362, 7.067, 17.984], [2.29, 4.06, 12.754], [8.633, 3.117, 14.91], [2.938, 5.919, 13.919], [1.811, 0.301, 18.499], [0.036, 0.62, 14.275], [8.1, 9.92, 13.195], [5.086, 0.444, 18.017], [5.07, 5.445, 14.339], [4.021, 3.533, 14.061], [2.364, 2.038, 15.395], [8.904, 1.44, 13.674], [4.11, 0.734, 14.156], [9.106, 5.083, 13.986], [6.039, 0.101, 13.625], [9.059, 9.41, 17.057], [7.102, 1.648, 17.954], [5.97, 4.276, 15.556], [7.227, 1.059, 15.027], [9.228, 7.661, 14.179], [5.205, 6.522, 16.365], [3.35, 1.618, 18.204], [0.567, 4.621, 13.282], [1.663, 5.352, 18.224]]}, "structure_after_r2SCAN": {"cell_angstrom": [10.5, 10.5, 29.0], "elements": "O Si Si Si O O O Si O O O Si Si O Si O Si Si Si O Si O O Si O O O Si Si O O O O O Si O O Si O O Si O O O O Si O O Si O O O O Si O Si O O O Si Si O O Si O O O O O O O O O O O O O O O Hf O O O Hf O O O Hf O O Hf O Hf O O O O Hf O O O Hf O O Hf O O Hf Hf Hf O O O Hf O Hf O O O O O Hf Hf Hf Hf O O O Hf Hf O O Hf O O O Hf Hf Hf O Hf O O O Zr O O Zr O O Zr Zr O O Zr O Gd Zr O O O O O O O O Gd", "tags": "00111100000110111001000110100110001110100111110011010100111110001101111012212111111212121221211121122221122121122121221212122111122212221121222111111111111111111111111", "positions_angstrom": [[3.377, 3.662, 5.806], [4.443, 4.417, 6.79], [7.221, 6.65, 8.914], [4.721, 7.994, 11.639], [5.328, 6.524, 12.056], [9.747, 8.685, 11.577], [4.053, 10.207, 8.255], [3.452, 9.07, 7.252], [10.32, 10.194, 5.62], [0.429, 7.787, 6.903], [9.6, 4.135, 7.117], [5.28, 8.097, 15.714], [4.418, 10.181, 9.826], [0.727, 4.237, 5.162], [3.903, 2.169, 14.892], [6.962, 4.308, 17.814], [8.71, 8.444, 12.789], [1.226, 7.245, 8.251], [0.24, 4.218, 8.236], [5.043, 1.973, 16.076], [5.361, 7.169, 6.734], [0.87, 9.965, 8.074], [9.397, 2.346, 5.129], [9.585, 8.58, 9.961], [0.705, 1.175, 10.02], [4.699, 8.564, 6.348], [7.656, 2.661, 10.157], [9.644, 3.925, 5.531], [10.428, 0.563, 8.75], [1.89, 8.644, 14.172], [9.273, 10.092, 9.39], [4.219, 6.012, 6.667], [7.773, 5.666, 7.762], [6.551, 6.678, 5.742], [2.172, 1.354, 10.694], [8.503, 4.938, 11.508], [10.066, 3.774, 9.658], [0.819, 9.331, 6.574], [5.191, 3.233, 10.702], [2.749, 7.837, 8.089], [1.814, 3.294, 6.009], [8.352, 7.675, 9.429], [3.001, 2.246, 9.65], [4.36, 7.778, 14.4], [6.799, 5.082, 13.186], [2.897, 7.553, 13.619], [6.019, 4.172, 6.397], [0.948, 5.666, 8.347], [6.285, 2.038, 10.792], [5.656, 0.718, 10.071], [9.992, 1.498, 7.496], [2.048, 2.061, 12.146], [1.41, 1.772, 5.598], [3.835, 3.604, 9.855], [2.364, 9.515, 6.124], [7.235, 5.285, 6.252], [3.163, 7.861, 12.056], [3.104, 0.01, 10.759], [0.48, 7.878, 9.545], [8.914, 3.51, 10.801], [6.993, 5.921, 11.746], [4.112, 3.984, 8.315], [5.928, 7.349, 8.262], [10.37, 1.303, 5.915], [6.662, 5.801, 10.153], [9.39, 2.576, 12.05], [1.483, 3.366, 7.607], [6.591, 1.595, 12.357], [4.824, 8.639, 10.171], [7.708, 7.323, 12.205], [2.967, 4.554, 10.859], [8.346, 4.826, 5.136], [6.646, 9.813, 18.668], [3.457, 5.405, 21.828], [10.455, 0.154, 21.825], [1.716, 3.959, 19.602], [6.955, 7.932, 21.638], [8.692, 4.021, 19.713], [1.649, 6.72, 20.0], [3.265, 8.058, 19.537], [5.282, 7.046, 19.806], [1.703, 1.525, 20.04], [10.316, 4.115, 17.835], [10.456, 3.931, 23.214], [1.443, 9.132, 19.282], [8.704, 2.637, 23.585], [4.882, 9.468, 16.437], [1.706, 1.268, 22.107], [3.804, 9.813, 18.866], [5.205, 7.89, 23.593], [3.457, 3.93, 23.21], [8.6, 1.516, 20.008], [5.208, 1.267, 22.108], [8.915, 9.238, 19.641], [10.303, 6.858, 17.887], [5.271, 1.609, 19.84], [3.454, 2.678, 21.624], [7.018, 2.817, 16.022], [5.273, 4.213, 19.747], [1.71, 5.077, 23.644], [3.456, 0.152, 21.822], [8.706, 6.523, 22.125], [1.705, 2.637, 23.578], [5.468, 9.14, 12.503], [10.423, 7.895, 19.569], [8.706, 10.334, 23.641], [10.457, 5.407, 21.832], [7.133, 8.099, 19.534], [10.455, 9.187, 23.22], [8.508, 7.805, 16.01], [3.443, 6.888, 18.012], [5.206, 2.636, 23.58], [10.448, 2.682, 21.626], [8.764, 5.394, 18.108], [5.206, 5.076, 23.643], [8.584, 0.232, 18.324], [10.447, 7.934, 21.639], [8.703, 7.891, 23.6], [6.79, 8.351, 15.157], [6.955, 2.68, 21.625], [1.741, 10.152, 16.459], [8.705, 1.27, 22.11], [6.946, 2.982, 19.543], [5.208, 6.519, 22.121], [6.957, 3.929, 23.213], [8.689, 6.676, 19.99], [3.674, 4.323, 17.826], [8.756, 5.793, 16.037], [1.849, 0.14, 14.62], [3.456, 9.185, 23.217], [6.958, 5.405, 21.83], [1.707, 10.332, 23.638], [10.444, 2.849, 19.48], [5.205, 10.332, 23.639], [1.703, 7.891, 23.592], [8.708, 5.078, 23.645], [5.138, 5.599, 18.118], [3.525, 3.009, 19.498], [6.956, 9.185, 23.219], [10.392, 1.247, 18.171], [1.706, 6.52, 22.122], [6.957, 0.152, 21.825], [3.454, 7.93, 21.636], [7.362, 7.108, 17.829], [2.279, 4.035, 12.689], [8.639, 3.108, 14.839], [2.919, 5.912, 13.807], [1.825, 0.35, 18.275], [0.043, 0.613, 14.137], [8.085, 9.915, 13.139], [5.113, 0.482, 17.841], [5.067, 5.451, 14.201], [4.025, 3.542, 13.949], [2.346, 2.065, 15.245], [8.888, 1.431, 13.597], [4.085, 0.743, 14.029], [9.097, 5.078, 13.88], [6.042, 0.085, 13.61], [9.057, 9.462, 16.899], [7.131, 1.702, 17.802], [5.966, 4.29, 15.431], [7.249, 1.048, 14.979], [9.304, 7.716, 14.141], [5.258, 6.538, 16.232], [3.372, 1.662, 18.012], [0.572, 4.622, 13.229], [1.68, 5.401, 17.976]]}, "run_times": ["melt and quench of 2 cells with the learned potential PET-MAD, 64 runs (167 atoms): 2,199 to 8,080 s each on 4 vCPUs (AMD EPYC, Intel Xeon).", "r²SCAN relaxation in VASP, 128 runs (167 atoms): 835 to 5,429 s each on 16 vCPUs (AMD EPYC, Intel Xeon).", "HSE06 single point in VASP, 4 runs (167 atoms): 1,705 to 3,071 s each on 16 vCPUs (AMD EPYC, Intel Xeon)."]}